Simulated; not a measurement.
{"formula": "LiBaZr2F11", "space_group": "I4/m", "property": "Seebeck coefficient against doping and temperature", "of": {"carriers": "electrons"}, "method": {"name": "Boltzmann equation at a constant relaxation time, on HSE06's bands with spin–orbit coupling, as our own script fitted them to its levels and r²SCAN's", "program": "The DFT code and BoltzTraP2 26.3.1", "known_error": "In our only tests with gaps over 1 eV in r²SCAN, on three oxides and TiCoSb, whose gaps reach 2.2 eV, it fell short of all 14 measured coefficients, typically by a third."}, "notes": ["BoltzTraP2 interpolated the bands from 21 k-points that symmetry leaves distinct, and misses further points near the edges by about 2 meV.", "Each mass is that of one parabolic band with as many electrons and the same conductivity or Seebeck coefficient.", "The values without an axis are for grains of all orientations side by side.", "While one sign of carrier conducts, the coefficient depends on how the relaxation time changes with energy, and not on its length. The second set of values has scattering in proportion to the density of states, which in doped crystals missed measurements by more, nearly always falling short, and sometimes had the wrong sign.", "Doping only moves the Fermi level in the static crystal's bands, which is crude at 10²¹ per cm³. Phonon drag and polarons are left out, and whether the crystal can be so doped or so heated isn't calculated.", "The remaining notes are on the crystal's structure and ground state.", "The gap of a halide in r²SCAN is typically 25 to 35% too narrow, by our tests."], "caution": "Some of these results are doubtful; see the notes after them.", "values": {"net_doping_per_cm3": [1e+18, 1e+19, 1e+20, 1e+21], "seebeck_coefficient_microvolt_per_K": {"300 K": [-804, -606, -407, -201], "600 K": [-834, -635, -437, -236], "900 K": [-885, -686, -488, -292]}, "seebeck_coefficient_with_scattering_by_density_of_states_microvolt_per_K": {"300 K": [-819, -622, -423, -217], "600 K": [-953, -754, -557, -365], "900 K": [-996, -798, -600, -401]}, "seebeck_coefficient_by_axis_microvolt_per_K": {"a": {"300 K": [-804, -606, -407, -201], "600 K": [-835, -637, -438, -238], "900 K": [-888, -689, -491, -296]}, "c": {"300 K": [-806, -608, -409, -204], "600 K": [-803, -605, -406, -199], "900 K": [-803, -604, -405, -199]}}, "conductivity_over_relaxation_time_1e18_per_ohm_m_s": {"300 K": [0.00057, 0.0057, 0.056, 0.54], "600 K": [0.00037, 0.0037, 0.037, 0.35], "900 K": [0.00033, 0.0033, 0.033, 0.32]}, "conductivity_over_relaxation_time_by_axis_1e18_per_ohm_m_s": {"a": {"300 K": [0.00081, 0.0081, 0.081, 0.76], "600 K": [0.00053, 0.0053, 0.052, 0.49], "900 K": [0.00048, 0.0048, 0.048, 0.47]}, "c": {"300 K": [8.3e-05, 0.00083, 0.0082, 0.078], "600 K": [5e-05, 0.0005, 0.005, 0.046], "900 K": [3.5e-05, 0.00035, 0.0034, 0.032]}}, "fermi_level_above_the_conduction_band_bottom_eV": {"300 K": [-0.21, -0.15, -0.1, -0.03], "600 K": [-0.45, -0.33, -0.21, -0.09], "900 K": [-0.69, -0.51, -0.33, -0.14]}, "conductivity_mass_in_electron_masses": {"300 K": [50, 50, 50, 53], "600 K": [76, 77, 77, 82], "900 K": [85, 85, 85, 88]}, "seebeck_mass_in_electron_masses": {"300 K": [11, 11, 11, 9.7], "600 K": [7.0, 7.0, 6.9, 6.5], "900 K": [6.9, 6.9, 6.9, 6.9]}, "highest_power_factor_over_relaxation_time_1e10_W_per_m_K2_s": {"300 K": 2.2, "600 K": 1.9, "900 K": 2.7}, "doping_at_that_power_factor_per_cm3": {"300 K": 1e+21, "600 K": 1e+21, "900 K": 1e+21}, "seebeck_coefficient_at_that_power_factor_microvolt_per_K": {"300 K": -201, "600 K": -236, "900 K": -292}, "gap_of_these_bands_eV": 8.3}, "structure": {"cell": {"a": 8.182, "c": 11.259}, "sites": [["Li", "4d", 0, 0.5, 0.25], ["Ba", "4e", 0, 0, 0.1943], ["Zr", "8h", 0.2145, 0.3618, 0], ["F", "4c", 0, 0.5, 0], ["F", "8h", 0.118, 0.8116, 0], ["F", "16i", 0.0726, 0.2062, 0.3951], ["F", "16i", 0.1104, 0.3246, 0.1642]], "relaxed_in": "r²SCAN", "starting_structure": "a measured one from the Crystallography Open Database"}, "ground_state": {"method": "r²SCAN", "program": "dft", "energy_above_hull_meV_per_atom": 0, "magnetic_order": "none"}, "notes_on_the_results": {"notes": ["The electrons are so heavy that they may hop rather than move in bands, which the calculation assumes.", "The bands are r²SCAN's, corrected by a fit to HSE06's own levels at 24 k-points. Near the edges the fit misses a point that is left out of it by about 4 meV, on average.", "The bands have a gap of 8.30 eV, against a gap of 6.72 eV in r²SCAN with spin–orbit coupling.", "Within 0.3 eV of their bottom, the conduction bands have minima at Γ (one valley, shared by 2 bands) and at the zone-boundary point k = (0.5, 0.5, 0) (one valley, 0.18 eV higher). Here k is in the reciprocal axes of the conventional cell. Valleys with a barrier of under 15 meV between them count as one.", "The highest power factor is sought among the dopings of 10¹⁷ to 10²¹ per cm³ that give the coefficient the carriers' own sign, and leave the Fermi level within 0.5 eV of the gap. At 300, 600 and 900 K it is still rising at one of those limits."]}, "run_times": {"this_property": ["r²SCAN+SOC single point with band energies, 4 runs (30 atoms, 3×3×3 k-mesh): from 23 s (bands at 4 k-points) to 43 s (bands at 28 k-points) on 16 vCPUs (Intel Xeon), summing to 2.1 min.", "Gaussian-process model of a hybrid's correction to the bands, 3 runs: 1 to 2 s each on 4 vCPUs (AMD EPYC), summing to 4 s.", "HSE06+SOC single point with band energies, 3 runs (30 atoms, 2×2×2 k-mesh, light settings): from 54 s to 75 s (both of those: bands at 9 k-points) on 32 vCPUs, summing to 3.1 min.", "BoltzTraP2, band interpolation and Boltzmann transport (30 atoms, 36 bands, 21 irreducible k-points): 9 s on 4 vCPUs (AMD EPYC).", "BoltzTraP2, band interpolation and search for valleys (30 atoms, 36 bands, 21 irreducible k-points): 3 s on 4 vCPUs (AMD EPYC).", "Together these used 2.2 vCPU-hours."]}}